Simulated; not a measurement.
{"formula": "Li2IrO3", "space_group": "C2/m", "property": "the optical frequencies, with the atoms that move in each", "method": {"name": "lattice dynamics at Γ, starting from the crystal as relaxed in vdW-DF3-opt2", "program": "VASP 6.6.1", "run_in": "vdW-DF3-opt2", "as_run": ["VASP calculated the vibrations at Γ from displacements in vdW-DF3-opt2, for the relaxed crystal, in its magnetic order."], "in_general": "The harmonic frequencies at the zone centre of the primitive cell are calculated in the ground state's own method and magnetic order, for a metal or an insulator. They leave out the longitudinal shift, anharmonicity and the rest of the zone, so they can't show that a crystal is stable. Against 15 or more crystals' measurements, r²SCAN's and HSE06's highest frequency was typically 2 or 3% off, more if soft. Our DFT code gives the force constants, or VASP the forces on displaced atoms, from which our own scripts take them. The scripts impose the crystal's symmetry and the acoustic sum rule, and find the modes.", "caveats": ["The ground state's runs didn't search the filling of the open d or f shell, so a state of lower energy, perhaps with a gap, may have been missed."]}, "notes": ["VASP calculated the vibrations at Γ from displacements in vdW-DF3-opt2, for the relaxed crystal, in its magnetic order."], "caution": "Some of these results are doubtful; see the notes after them.", "structure": {"cell": {"a": 5.034, "b": 8.938, "c": 5.103, "beta": 108.96}, "sites": [["Li", "2a", 0, 0, 0], ["Li", "2d", 0, 0.5, 0.5], ["Li", "4g", 0, 0.3407, 0], ["Ir", "4h", 0, 0.169, 0.5], ["O", "4i", 0.2318, 0, 0.7321], ["O", "8j", 0.2496, 0.1697, 0.2584]], "relaxed_in": "vdW-DF3-opt2", "starting_structure": "a calculated one from the Open Quantum Materials Database"}, "values": {"lowest_optical_vibration_at_Γ_in_cm⁻¹": -72, "highest_vibration_at_Γ_without_the_longitudinal_shift_in_cm⁻¹": 598}, "notes_on_the_results": {"notes": ["Optical vibrations at Γ in cm⁻¹, each with the element that has the largest share of its kinetic energy: 72i (79% Ir), 159 (91% Ir), 162 (80% Ir), 193 (95% Li), 203 (93% Li), 232 (73% Li), 274 (96% O), 277 (75% O), 290 (97% Li), 294 (78% O), 313 (95% Li), 318 (72% Li), 318 (89% O), 320 (95% Li), 332 (97% Li), 333 (74% O), 340 (73% Li), 377 (88% Li), 384 (95% O), 390 (83% Li), 424 (85% Li), 448 (90% O), 481 (80% O), 492 (88% O), 494 (74% O), 500 (79% O), 501 (91% O), 518 (94% O), 531 (100% O), 531 (100% O), 532 (61% O), 539 (98% O), 598 (100% O).", "An imaginary frequency means that in vdW-DF3-opt2 the crystal would distort along that vibration. Moving the atoms along the vibration at 72i cm⁻¹ would lower the space group to P-1.", "By site, the lowest vibration's kinetic energy is 79% Ir and 15% O2.", "With an imaginary vibration, no element's frequency in step with its copies is given, nor the root mean square of all."], "on_the_method": {"caveats": ["An imaginary frequency means that in vdW-DF3-opt2 the crystal would distort along that vibration."]}}, "run_times": {"this_calculation": ["VASP, vdW-DF3-opt2 forces in one displaced cell for Γ phonons, 20 runs (12 atoms, 864 k-points, spin-polarised): 6.1 to 29 min each on 16 vCPUs, summing to 5.9 h."]}}